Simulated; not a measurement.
{"formula": "BiMn2O2(PO4)", "space_group": "Pnma", "property": "band gap", "method": {"name": "HSE06, without phonons or spin–orbit coupling, but for the values that name the coupling", "program": "dft", "known_error": "In our tests on 44 magnetic insulators of 3d metals, HSE06 missed the measured gap, mostly an edge of absorption, by 0.7 eV on average, and was usually too wide."}, "notes": ["Excitations within a partly filled d shell can absorb light far below this gap.", "That is with the moments along c, and is only an estimate, since a magnet's band edges may be other states in the two methods.", "Coordinates of k are in the reciprocal axes of the conventional cell.", "The remaining notes are on the crystal's structure and ground state.", "r²SCAN+U can choose the wrong magnetic order, or give one to a crystal that really has none."], "caution": "The crystal's structure or ground state is in some doubt; see the notes after the results.", "values": {"band_gap_eV": 3.34, "gap_type": "indirect", "valence_top_at": "Γ", "conduction_bottom_at": "zone-boundary point k = (0.5, 0, 0.5)", "least_direct_gap_eV": 3.44, "least_direct_gap_at": "zone-boundary point k = (0.5, 0, 0.5)", "band_gap_with_spin_orbit_eV": 3.0, "sizes_of_the_largest_moments_within_atomic_spheres_μB": {"Mn": 4.19}}, "structure": {"cell": {"a": 12.091, "b": 5.389, "c": 8.109}, "sites": [["Bi", "4c", 0.0947, 0.25, 0.0123], ["Mn", "4c", 0.3982, 0.25, 0.1902], ["Mn", "4c", 0.4017, 0.25, 0.7931], ["P", "4c", 0.1974, 0.25, 0.4685], ["O", "4c", 0.2394, 0.25, 0.2891], ["O", "4c", 0.294, 0.25, 0.5902], ["O", "8d", 0.0057, 0.5027, 0.8341], ["O", "8d", 0.1263, 0.013, 0.492]], "relaxed_in": "r²SCAN+U (U = 1.7 eV on Mn)", "starting_structure": "a calculated one from the Materials Project"}, "ground_state": {"method": "r²SCAN+U", "program": "dft", "energy_above_hull_meV_per_atom": 0, "band_gap_eV": 2.46, "band_gap_with_spin_orbit_eV": 2.11, "magnetic_order": "antiferromagnetic"}, "notes_on_the_results": {"notes": ["The gap with spin–orbit coupling is HSE06's, less the 0.34 eV that the coupling takes from the gap in r²SCAN+U on this structure.", "The remaining notes are on the crystal's structure and ground state.", "The ground state's band edges weren't searched for again with spin–orbit coupling, so its gap with that may be too wide."]}, "run_times": {"this_property": ["HSE06 single point with band energies (40 atoms, 18 k-points, bands at 3 k-points, spin-polarised): 88 s on 32 vCPUs (AMD EPYC)."]}}